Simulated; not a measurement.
{"formula": "ZnCrP2O7", "space_group": "P-1", "property": "magnetic ordering temperature, exchange couplings and magnons", "method": {"name": "r²SCAN+U (U = 1 eV on Cr) fit to collinear orders' energies, with a classical Monte Carlo", "program": "The DFT code and UppASD 6.0.2", "known_error": "On oxides and fluorides with a U it was mostly too low, and came within a quarter of the measured ordering temperature for 7 of 9 in our first test but only 1 of 11 in a second, where it gave 0.1 to 2 times the measured one, and it was far too high for a ferromagnetic iodide."}, "notes": ["These values belong to the calculated collinear order, which may well not be the real one, and another order would have others.", "The couplings are from the energies of collinear orders, with the relaxed crystal held. 22 runs were made, in cells of up to 44 atoms. The k-meshes have 24 to 48 points.", "The model leaves out anisotropy, which can hold a collinear order against a small gain.", "The Curie–Weiss temperature is much rougher than an ordering temperature, and can have the wrong sign where couplings compete.", "A coupling's neighbours are the number of such pairs that an atom of its first site has, on average.", "With the same couplings, quantum spins S would have mean-field and Curie–Weiss temperatures (S + 1)/S times as large as these classical ones.", "With a U the couplings and magnons may still be too strong. Classical spins order too low, which can hide that in the temperature.", "The remaining notes are on the crystal's structure and ground state.", "In our tests on oxides, the gap in r²SCAN with a U missed measured ones by 0.5 eV on average, and was about as often too wide as too narrow.", "r²SCAN+U can choose the wrong magnetic order, or give one to a crystal that really has none."], "caution": "Some of these results are doubtful; see the notes after them.", "structure": {"cell": {"a": 5.427, "b": 6.427, "c": 7.469, "alpha": 80.75, "beta": 87.35, "gamma": 71.97}, "sites": [["Zn", "2i", 0.1729, 0.3446, 0.3558], ["Cr", "2i", 0.2185, 0.8413, 0.824], ["P", "2i", 0.2787, 0.8002, 0.3826], ["P", "2i", 0.3146, 0.3144, 0.9078], ["O", "2i", 0.1068, 0.6512, 0.4296], ["O", "2i", 0.1177, 0.0426, 0.3236], ["O", "2i", 0.1429, 0.5457, 0.8278], ["O", "2i", 0.1967, 0.136, 0.8911], ["O", "2i", 0.4044, 0.3086, 0.1004], ["O", "2i", 0.4197, 0.7226, 0.2022], ["O", "2i", 0.4706, 0.7779, 0.5294]], "relaxed_in": "r²SCAN+U (U = 1 eV on Cr)", "starting_structure": "a calculated one from the Materials Project"}, "values": {"curie_temperature_K": null, "mean_field_temperature_K": null, "curie_weiss_temperature_K": 0.57, "model_keeps_the_order": false, "magnon_bandwidth_meV": null, "mean_spins_with_what_they_induce_μB": {"Cr": 4.0}, "chief_couplings": [{"pair": "Cr–Cr", "distance_Å": 3.85, "neighbours": 1, "J_meV": 0.63}, {"pair": "Cr–Cr", "distance_Å": 4.92, "neighbours": 1, "J_meV": -0.04}, {"pair": "Cr–Cr", "distance_Å": 5.17, "neighbours": 1, "J_meV": -0.25}, {"pair": "Cr–Cr", "distance_Å": 5.3, "neighbours": 1, "J_meV": -0.11}, {"pair": "Cr–Cr", "distance_Å": 5.43, "neighbours": 2, "J_meV": -0.03}, {"pair": "Cr–Cr", "distance_Å": 5.83, "neighbours": 1, "J_meV": -0.02}, {"pair": "Cr–Cr", "distance_Å": 6.02, "neighbours": 1, "J_meV": -0.12}, {"pair": "Cr–Cr", "distance_Å": 6.43, "neighbours": 2, "J_meV": 0.15}, {"pair": "Cr–Cr", "distance_Å": 7.47, "neighbours": 2, "J_meV": -0.08}]}, "ground_state": {"method": "r²SCAN+U", "program": "dft", "energy_above_hull_meV_per_atom": 28, "magnetic_order": "ferromagnetic", "kind_of_order_is_decided_in_this_method": false}, "notes_on_the_results": {"notes": ["They are fitted to E = −Σ J e·e over pairs of unit vectors, so a positive J favours parallel spins. There are 11 couplings, out to 7.5 Å, which take in those of longer bonds. Of the couplings, 2 are too small to tell from none, and taken as none. The fit misses the energies by 0.00 meV per spin, where those energies span 1.3 meV per spin. One of the orders lies 0.63 meV per spin below the calculated order.", "All of one atom's couplings add up to: Cr +0.15 meV.", "Cooled in UppASD, the model ends in another collinear order, 0.63 meV per spin below this order. That gain is 89.6% of the cooled state's energy. In that state the Cr–Cr pairs at 5.17 Å that are parallel in this order have a mean cosine of −1.00, and the Cr–Cr pairs at 7.47 Å that are parallel in this order have a mean cosine of −1.00.", "In a classical Monte Carlo (UppASD) the cooled state orders at 3.2 K, against 5.5 K in mean field. Since that state isn't the collinear order that was calculated, neither of its temperatures is given as a value.", "The remaining notes are on the crystal's structure and ground state.", "The magnetic order is undecided, since the lowest states are too close to rank with confidence.", "The gap depends on the order: in r²SCAN+U and on the same k-points, another state, with opposed spins and no net moment, has a gap that is 0.20 eV wider."]}, "run_times": {"this_property": ["r²SCAN+U single point, 22 runs (spin-polarised): from 12 s (22 atoms, 48 k-points) to 72 s (44 atoms, 24 k-points) on 16 vCPUs, summing to 8.3 min.", "UppASD, classical Heisenberg Monte Carlo temperature scan with the model's ground state (2 spins and 12 couplings per cell, supercells of some thousands of spins): 35 s on 16 vCPUs (AMD EPYC).", "Together these used 2.4 vCPU-hours."]}}